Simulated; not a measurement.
{"formula": "K3Cu3Th2S7", "space_group": "Cmcm", "property": "relaxed structure and ground state", "method": {"name": "BLYP", "program": "dft", "in_general": "The crystal is relaxed with density functional theory in a plane-wave PAW code, using BLYP, a GGA functional, with spin. DFT starts from a learned potential's guess (PET-MAD or PET-OMat) where that lies near the starting structure, and from the starting structure too where the guess goes far. A few collinear magnetic orders are tried wherever a moment survives, and the relaxation keeps the starting symmetry unless such an order lowers it. All this is at 0 K, for perfectly ordered crystals, without zero-point energy, spin–orbit coupling, a Hubbard U or long-range dispersion forces.", "caveats": ["Its structure was published in Pbcn, which lies within 0.1 Å of Cmcm, the group used here."]}, "notes": ["Thorium has no stable isotope, so this crystal is radioactive."], "values": {"volume_Å3_per_atom": 25.8, "density_g_per_cm3": 4.28, "formation_energy_eV_per_atom": -1.419, "band_gap_eV": 1.51, "least_direct_gap_eV": 1.51, "magnetic_order": "none"}, "structure": {"cell": {"a": 4.162, "b": 14.721, "c": 25.265}, "sites": [["K", "4c", 0, 0.0681, 0.25], ["K", "8f", 0, 0.4536, 0.5645], ["Cu", "4c", 0, 0.3407, 0.25], ["Cu", "8f", 0, 0.2623, 0.0372], ["Th", "8f", 0, 0.193, 0.642], ["S", "4c", 0, 0.7483, 0.25], ["S", "8f", 0, 0.1438, 0.5337], ["S", "8f", 0, 0.1834, 0.12], ["S", "8f", 0, 0.4285, 0.1717]], "relaxed_in": "BLYP", "starting_structure": "a calculated one from the Materials Project", "before_relaxation": {"space_group": "Cmcm", "cell": {"a": 4.068, "b": 14.262, "c": 24.76}, "sites": [["K", "4c", 0, 0.0692, 0.25], ["K", "8f", 0, 0.4539, 0.5622], ["Cu", "4c", 0, 0.3406, 0.25], ["Cu", "8f", 0, 0.2633, 0.0376], ["Th", "8f", 0, 0.1908, 0.6419], ["S", "4c", 0, 0.7488, 0.25], ["S", "8f", 0, 0.1426, 0.5326], ["S", "8f", 0, 0.1825, 0.12], ["S", "8f", 0, 0.4334, 0.1726]]}}, "measured": ["Measured at an unlisted temperature, in space group Pbcn: a = 4.051 Å, b = 14.023 Å and c = 24.633 Å (Selby et al., Inorganic Chemistry, 2005; COD 4309517). The relaxed volume is 10.6% larger. The relaxed crystal is more symmetric than the measured one: its cell's shape differs by strains of up to 1.5%, and its atoms are displaced by up to 0.11 Å. The measured crystal has twice as many atoms in its primitive cell."], "notes_on_the_results": {"notes": ["Relaxed K₃Cu₃Th₂S₇: space group Cmcm, 30 atoms in the primitive cell, 25.80 Å³ per atom, 4.28 g/cm³", "Neighbours: K1 has 8 S (2 at 3.37, 4 at 3.53 and 2 at 3.70 Å). K2 has 7 S (3 at 3.22, 2 at 3.54 and 2 at 3.57 Å) and 1 K at 3.54 Å. Cu1 has 4 S (2 at 2.36 and 2 at 2.49 Å) and 4 Th at 3.47 Å [CuS₄ tetrahedron, angles 107 to 114°]. Cu2 has 4 S (1 at 2.39 and 3 at 2.50 Å), 2 Cu at 2.83 Å and 2 Th at 3.43 Å [CuS₄ tetrahedron]. Th has 6 S at 2.82 to 2.86 Å and 4 Cu (2 at 3.43 and 2 at 3.47 Å) [ThS₆ octahedron, angles 85 to 95°]. S1 has 2 Cu at 2.49 Å (114° apart), 2 Th at 2.86 Å and 2 K at 3.37 Å. S2 has 3 Cu at 2.50 Å, 1 Th at 2.83 Å and 4 K (2 at 3.54 and 2 at 3.57 Å). S3 has 1 Cu at 2.39 Å, 2 Th at 2.82 Å and 3 K (2 at 3.22 and 1 at 3.70 Å). S4 has 1 Cu at 2.36 Å, 2 Th at 2.85 Å and 3 K (1 at 3.22 and 2 at 3.53 Å). The shortest K–Cu distance is 3.81 Å.", "Formation energy: −1.419 eV per atom, from bcc K (space group Im-3m), fcc Cu (space group Fm-3m), fcc Th (space group Fm-3m) and orthorhombic S₈ (space group Fddd).", "Magnetism: no moments survive from a start with parallel spins.", "Band gap (BLYP): 1.51 eV, direct, at the zone-boundary point k = (0, 1, 0). Here k is in the reciprocal axes of the conventional cell."]}, "run_times": {"this_calculation": ["The learned potential PET-MAD, first guess at the structure, which DFT may not use (30 atoms): 20 s on 4 vCPUs (AMD EPYC).", "BLYP single point, 2 runs (30 atoms): 28 s (20 k-points, spin-polarised) and 28 s (54 k-points) on 4 vCPUs (AMD EPYC).", "BLYP relaxation (30 atoms, 20 k-points, 7 steps): 29 s on 16 vCPUs (AMD EPYC).", "BLYP single point with band energies (30 atoms, 20 k-points, bands at 43 k-points): 21 s on 16 vCPUs (AMD EPYC).", "BLYP single point with band energies, 2 runs (30 atoms, 20 k-points): 18 s (bands at 9 k-points) and 19 s (bands at 7 k-points) on 4 vCPUs (AMD EPYC).", "Together these used 21 vCPU-minutes."]}}